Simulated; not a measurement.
{"formula": "NH4YbCl3", "space_group": "R3", "property": "effective masses", "method": {"name": "r²SCAN without spin–orbit coupling or phonons, as the bare bands' conductivity masses, averaged over each edge's carriers at 300 K", "program": "The DFT code and BoltzTraP2 26.3.1"}, "notes": ["A carrier's mass is the harmonic mean over directions.", "The distance to the next band is the least at one k-point, among the states within 0.1 eV of the edge.", "Spin–orbit coupling on its heavy atoms can change the masses markedly.", "Values are capped at 50 mₑ. A heavier mass is only rough, and the interpolation's noise can make it far too light.", "r²SCAN puts ytterbium's filled 4f states too high, so the holes here may be theirs where a real crystal's aren't.", "Coordinates of k are in the reciprocal axes of the conventional cell.", "The remaining notes are on the crystal's structure and ground state.", "r²SCAN binds trivalent Yb too weakly, by about 0.6 eV for each Yb atom beyond its usual error, and divalent YbCl₂ by 0.4, in our tests against measurement.", "r²SCAN puts ytterbium's filled 4f states too high, so the real gap may be much wider than r²SCAN's.", "The ground state's two gaps alone don't show whether spin–orbit coupling has inverted the bands.", "With spin–orbit coupling a gap in r²SCAN is usually too narrow, unless the bands are inverted, so it needn't be nearer the real one than the gap without."], "caution": "Some of these results are doubtful; see the notes after them.", "structure": {"cell": {"a": 7.38, "c": 9.845}, "sites": [["N", "3a", 0, 0, 0], ["H", "3a", 0, 0, 0.1041], ["H", "9b", 0.133, 0.001, 0.9671], ["Yb", "3a", 0, 0, 0.4594], ["Cl", "9b", 0.0072, 0.4577, 0.951]], "relaxed_in": "r²SCAN", "starting_structure": "a calculated one from the Open Quantum Materials Database"}, "values": {"electron_mass_mₑ": 0.46, "electron_masses_by_direction_mₑ": {"in the ab plane": 0.47, "along c": 0.45}, "electron_density_of_states_mass_mₑ": 0.46, "effective_density_of_conduction_states_at_300_K_per_cm3": 7.7e+18, "conduction_bottom_at": "Γ", "distance_to_the_next_conduction_band_eV": 1.09, "hole_mass_mₑ": "over 50", "hole_masses_by_direction_mₑ": {"in the ab plane": "over 50", "along c": "over 50"}, "hole_density_of_states_mass_mₑ": 47, "effective_density_of_valence_states_at_300_K_per_cm3": 8e+21, "valence_top_at": "near k = (0, 0, 0.48)", "distance_to_the_next_valence_band_eV": 0.0}, "ground_state": {"method": "r²SCAN", "program": "dft", "energy_above_hull_meV_per_atom": 24, "magnetic_order": "none"}, "notes_on_the_results": {"notes": ["Holes, whose edge lies at a point near k = (0, 0, 0.48): 81 mₑ in the ab plane and 53 along c, with a harmonic mean of 69. Their density-of-states mass, with all bands and valleys, is 46.9 mₑ. At the edge's own wavevector, the next band lies 0.04 eV lower. Among the states within 0.1 eV of the edge, that vertical distance falls to zero.", "The gap of these bands, 0.55 eV, is well under HSE06's, 2.71, so their edges may be other states than the real ones, or have other shapes."], "on_the_method": {"known_error": "We have no test on bands as narrow as its holes', whose masses depend strongly on the functional, and whose real carriers often hop as small polarons."}}, "run_times": {"this_property": ["r²SCAN single point with band energies, 4 runs (9 atoms, 175 k-points): from 10 s (bands at 87 k-points) to 33 s (bands at 78 k-points) on 4 vCPUs, summing to 83 s.", "r²SCAN single point with band energies, 2 runs (9 atoms, 175 k-points, bands at 320 k-points): 13 to 17 s each on 16 vCPUs (Intel Xeon).", "BoltzTraP2, band interpolation and Boltzmann transport (9 atoms, 8 bands, 193 irreducible k-points): 8 s on 4 vCPUs (Intel Xeon).", "Together these used 14 vCPU-minutes."]}}